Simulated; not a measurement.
{"formula": "NaRaRhF6", "space_group": "P312", "property": "relaxed structure and formation energy", "method": {"name": "r²SCAN", "program": "dft", "known_error": "On oxides and halides in our tests, it missed measured formation enthalpies by 0.07 eV per atom and volumes by 1% on average."}, "notes": ["A learned potential took the relaxation's first steps, and DFT finished it. No distortion of lower symmetry was looked for, except any that an order of spins or orbitals brings, so the crystal may be unstable against one.", "The values with spin–orbit coupling rest on a further run, with no atom moved. All the others leave it out.", "The hull is built from a list of measured and predicted phases of these elements, in the same method. Most of those were relaxed by a learned potential and then loosely by DFT, which in a few left the potential's cell as it was.", "In our tests the cohesive energies of 22 transition metals missed by 0.4 eV per atom on average, and a compound carries its elements' errors in proportion.", "The formation energy is relative to bcc Na, bcc Ra, fcc Rh and F₂ molecules.", "Our list of phases has no other structure of this formula, so none was compared.", "Nearly all the compounds of Ra from which the hull is built are copies of like elements' compounds, so a missing competing phase is likelier than usual.", "Radium has no stable isotope, so this crystal is radioactive.", "In our tests on compounds of Rh, Ir, Pd, Pt or Au with oxygen or a halogen, the gap in r²SCAN was typically 30 to 50% narrower than HSE06's, which may itself be too wide.", "With spin–orbit coupling a gap in r²SCAN is usually too narrow, so it needn't be nearer the real one than the gap without."], "structure": {"cell": {"a": 5.636, "c": 5.684}, "sites": [["Na", "1a", 0, 0, 0], ["Ra", "1d", "1/3", "2/3", 0.5], ["Rh", "1e", "2/3", "1/3", 0], ["F", "6l", 0.3718, 0.0524, 0.7983]], "relaxed_in": "r²SCAN", "before_relaxation": {"source": "a guess, made by putting other elements into a known structure and scaling its cell", "space_group": "P312", "cell": {"a": 5.486, "c": 5.75}, "sites": [["Na", "1a", 0, 0, 0], ["Ra", "1d", "1/3", "2/3", 0.5], ["Rh", "1e", "2/3", "1/3", 0], ["F", "6l", 0.3447, 0.0406, 0.7999]]}}, "values": {"formation_energy_eV_per_atom": -2.872, "energy_above_hull_meV_per_atom": 0, "cohesive_energy_eV_per_atom": 4.34, "band_gap_eV": 2.76, "gap_is_direct": false, "least_direct_gap_eV": 2.79, "density_g_per_cm3": 4.95, "volume_Å3_per_atom": 17.37, "magnetic_order": "none", "formation_energy_with_spin_orbit_eV_per_atom": -2.873, "band_gap_with_spin_orbit_eV": 2.63, "least_direct_gap_with_spin_orbit_eV": 2.65, "dimensions_of_bonding": 3, "is_polar": false, "nearest_neighbours_Å": {"Rh–F": 1.99, "Na–F": 2.27, "Ra–F": 2.68}, "neighbours": {"Na": "6 F at 2.27 Å [NaF₆ octahedron, angles 74 to 97°]", "Ra": "6 F at 2.68 Å [RaF₆ octahedron, angles 84 to 102°]", "Rh": "6 F at 1.99 Å [RhF₆ octahedron]", "F": "1 Rh at 1.99 Å, 1 Na at 2.27 Å and 1 Ra at 2.68 Å"}, "shortest_distances_of_other_pairs_Å": {"Na–Rh": 3.25}, "lowest_mixture_of_other_formulas": [{"formula": "NaRhF4", "space_group": "P2_1/c", "share_of_atoms": 0.667, "formation_energy_eV_per_atom": -2.243, "structure_is_by_analogy": true}, {"formula": "RaF2", "space_group": "Fm-3m", "share_of_atoms": 0.333, "formation_energy_eV_per_atom": -4.072}], "energy_above_that_mixture_meV_per_atom": -19}, "notes_on_the_results": {"notes": ["Through its 6 F, Na shares edges with 3 Rh, and corners with 6 Ra. Through its 6 F, Ra shares corners with 6 Na and 6 Rh. Through its 6 F, Rh shares edges with 3 Na, and corners with 6 Ra.", "No moments survive from a start with parallel spins.", "The band gap is indirect, from L to a point near k = (0.33, 0.33, 0.07). The least direct gap lies at L. Here k is in the reciprocal axes of the conventional cell."]}, "run_times": {"relaxation_and_ground_state": ["The learned potential PET-MAD, first guess at the structure, which DFT may not use (9 atoms): 13 s on 4 vCPUs (Intel Xeon).", "r²SCAN single point, 3 runs (9 atoms): from 12 s (4×4×4 k-mesh) to 30 s (7×7×7 k-mesh) on 4 vCPUs (Intel Xeon), summing to 63 s.", "r²SCAN relaxation (9 atoms, 4×4×4 k-mesh, 7 steps): 63 s on 4 vCPUs (Intel Xeon).", "r²SCAN single point with band energies, 3 runs (9 atoms, 4×4×4 k-mesh): from 15 s (bands at 7 k-points) to 34 s (bands at 72 k-points) on 4 vCPUs (Intel Xeon), summing to 76 s.", "r²SCAN+SOC single point with band energies (9 atoms, 4×4×4 k-mesh, bands at 9 k-points): 84 s on 4 vCPUs (Intel Xeon).", "r²SCAN+SOC single point with band energies (9 atoms, 4×4×4 k-mesh, with a search for the band edges over many further k-points): 87 s on 16 vCPUs (Intel Xeon).", "Together these used 43 vCPU-minutes."]}}